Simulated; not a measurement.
{"formula": "Sr2PdZn4Ga3", "space_group": "P-4m2", "property": "plasma frequency and Fermi velocity", "method": {"name": "r²SCAN", "program": "The DFT code and BoltzTraP2 26.3.1", "known_error": "In our tests on 28 metals, its plasma frequencies missed the measured ones by 13% in the median and were mostly too high, most of all in the magnets Fe and FeSn, at 1.7 and 2.6 times the measured."}, "notes": ["BoltzTraP2 interpolated the bands from 660 irreducible k-points. The sums over the Fermi surface are at 300 K, without spin–orbit coupling. The plasma frequency is Drude's, unscreened. All electrons are taken to have one mean free path λ, which isn't calculated. Correlations that make electrons heavier are left out."], "values": {"plasma_frequency_eV": 4.87, "rms_fermi_velocity_1e5_m_per_s": 7.21, "resistivity_times_mean_free_path_1e-16_ohm_m2": 15.4, "lowest_plasma_frequency_eV": 3.48, "highest_plasma_frequency_eV": 5.43, "resistivity_times_mean_free_path_along_best_axis_1e-16_ohm_m2": 12.3, "resistivity_times_mean_free_path_along_worst_axis_1e-16_ohm_m2": 31.1}, "structure": {"cell": {"a": 4.356, "c": 10.561}, "sites": [["Sr", "2g", 0, 0.5, 0.2477], ["Pd", "1a", 0, 0, 0], ["Zn", "1c", 0.5, 0.5, 0.5], ["Zn", "1d", 0, 0, 0.5], ["Zn", "2g", 0, 0.5, 0.8744], ["Ga", "1b", 0.5, 0.5, 0], ["Ga", "2g", 0, 0.5, 0.632]], "relaxed_in": "r²SCAN", "starting_structure": "a calculated one from the Alexandria database"}, "ground_state": {"method": "r²SCAN", "program": "dft", "energy_above_hull_meV_per_atom": 44, "magnetic_order": "none"}, "notes_on_the_results": {"notes": ["The plasma frequency is 5.43 eV in the ab plane and 3.48 along c, with a root mean square of 4.87. On their own k-mesh, these sums have 0.35 states per eV and atom at the Fermi level.", "The resistivity times λ is 12.3 × 10⁻¹⁶ Ω m² in the ab plane and 31.1 along c, with a harmonic mean of 15.4."]}, "run_times": {"this_property": ["r²SCAN single point with band energies (10 atoms, 256 k-points, bands at 50 k-points): 24 s on 4 vCPUs (AMD EPYC).", "r²SCAN single point with band energies, 6 runs (10 atoms, 256 k-points): from 15 s (bands at 252 k-points) to 34 s (bands at 320 k-points) on 16 vCPUs (AMD EPYC), summing to 2.5 min.", "BoltzTraP2, band interpolation and Boltzmann transport, 4 runs (10 atoms, 6 bands): from 6 s (50 irreducible k-points) to 9 s (660 irreducible k-points) on 4 vCPUs (AMD EPYC), summing to 30 s.", "Together these used 44 vCPU-minutes."]}}